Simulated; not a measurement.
{"formula": "AgAl4Te7", "space_group": "Pmn2_1", "property": "orbital make-up of the electronic states", "method": {"name": "r²SCAN+rVV10, with Löwdin's projections of the states", "program": "our DFT code", "known_error": "In our tests on 61 crystals, our DFT code and VASP agreed within 0.05 eV on a centre and 1 point on a share nine times in ten, but another choice of orbitals often changes a share by 10 to 60% of itself, and typically moves a centre by 0.1 eV, or by 0.3 for an early metal's d and 0.7 for a metal's p."}, "notes": ["Our DFT code projects the states on free atoms' orbitals, made orthogonal by Löwdin's method, and our own script averages over energy, so counts and shares are approximate.", "A shell's centre is the mean energy of the middle 80% of its filled states, over all its element's atoms, and its marks are the means around their 10% and 90% points. Its count includes its share of the bonds, so a formally empty shell has one too.", "Energies are from the Fermi level, and states are counted down to −12 eV, or −17 for Al 3p, Te 5s and Te 5p. A shell may have gaps between its marks, so its centre is a mean and needn't be a level. Weight in a distant band can pull a mark far out, and the centre too.", "Densities of states are of both spins, and are converged to about 5%, except beside narrow peaks and in dips. Those at the Fermi level are averaged over about 0.1 eV, so beside a steep edge they take in its tail.", "The rest of the states lies in shells that aren't named, such as most elements' outer s, or in no orbital, as between the atoms. Most metals' empty p shells aren't projected on, so their neighbours' counts and shares take in part of that weight.", "These states are calculated without spin–orbit coupling, which would split Te 5p."], "caution": "The crystal's structure or ground state is in some doubt; see the notes after the results.", "values": {"filled_shells": {"Ag 4d": {"electrons_per_atom": 9.9, "centre_eV": -3.64, "lower_mark_eV": -4.3, "upper_mark_eV": -2.2}, "Al 3p": {"electrons_per_atom": 1.8, "centre_eV": null, "lower_mark_eV": null, "upper_mark_eV": -1.4}, "Te 5s": {"electrons_per_atom": 1.7, "centre_eV": -10.97, "lower_mark_eV": -11.8, "upper_mark_eV": -6.6}, "Te 5p": {"electrons_per_atom": 4.4, "centre_eV": -2.37, "lower_mark_eV": -5.0, "upper_mark_eV": -0.6}}, "states_at_the_fermi_level_per_eV_per_atom": 0.087, "mean_states_per_eV_per_atom_in_ranges_from_the_fermi_level": {"−1.5 to 0 eV": 0.67, "−0.3 to 0 eV": 0.21, "0 to 0.3 eV": 0.18, "0 to 1.5 eV": 0.056}, "shares_at_the_fermi_level_percent": {"Te 5p": 88, "Al 3p": 3, "Ag 4d": 3, "Te 5s": 1, "the rest": 4}, "states_at_the_fermi_level_per_eV_per_atom_of_its_element": {"Ag 4d": 0.033, "Al 3p": 0.009, "Te 5s": 0.002, "Te 5p": 0.13}}, "structure": {"cell": {"a": 16.044, "b": 7.443, "c": 7.036}, "sites": [["Ag", "2a", 0, 0.1697, 0], ["Al", "4b", 0.1281, 0.673, 0.0761], ["Al", "4b", 0.2402, 0.8281, 0.5613], ["Te", "2a", 0, 0.8181, 0.9075], ["Te", "4b", 0.108, 0.6547, 0.4431], ["Te", "4b", 0.1392, 0.357, 0.9113], ["Te", "4b", 0.2358, 0.1645, 0.4385]], "relaxed_in": "r²SCAN+rVV10", "starting_structure": "a calculated one from the Alexandria database"}, "ground_state": {"method": "r²SCAN+rVV10", "program": "our DFT code", "energy_above_hull_meV_per_atom": 109, "magnetic_order": "ferromagnetic", "kind_of_order_is_decided_in_this_method": false}, "notes_on_the_results": {"notes": ["Part of Al 3p lies far down, among the s bands, which pull its lower mark down to −11.2 eV, and can pull its centre too, which comes out at −4.80 eV, so neither is given as a value.", "Within 1.5 eV of the Fermi level the density of states, per eV and atom and averaged over about 0.1 eV, is highest (1.00) at −0.90 eV. Within 1.5 eV of the Fermi level it is lowest (0.000) at +1.20 eV.", "The remaining notes are on the crystal's structure and ground state.", "The magnetic order is undecided, since the lowest states are too close to rank with confidence. DFT often gives a metal weak moments that the real one lacks, so this one's may not be real.", "The ground state's bands, in r²SCAN+rVV10, touch or overlap only slightly, and that functional can close a real gap."]}, "run_times": {"this_property": ["Our DFT code, r²SCAN+rVV10 single point with density of states (24 atoms, 75 k-points, 360-point k-mesh for the density of states, spin-polarised): 15 min on 16 vCPUs (Intel Xeon)."]}}